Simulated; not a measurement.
{"formula": "CaAl4O7", "space_group": "C2/c", "property": "relaxed structure and ground state", "method": {"name": "LAK", "program": "VASP 6.6.1", "in_general": "The crystal is relaxed with density functional theory in VASP, a plane-wave PAW code, using LAK, a meta-GGA functional, with spin. DFT starts from a learned potential's guess (PET-MAD or PET-OMat) where that lies near the starting structure, and from the starting structure too where the guess goes far. A few collinear magnetic orders are tried wherever a moment survives, and the relaxation keeps the starting symmetry unless such an order lowers it. All this is at 0 K, for perfectly ordered crystals, without zero-point energy, spin–orbit coupling, a Hubbard U or long-range dispersion forces. VASP gives the energies, forces and stresses, and our own optimiser moves the atoms and the cell, with the stress corrected for the finite cutoff."}, "values": {"volume_Å3_per_atom": 12.53, "density_g_per_cm3": 2.87, "formation_energy_eV_per_atom": -3.326, "band_gap_eV": 4.7, "least_direct_gap_eV": 4.7, "magnetic_order": "none"}, "structure": {"cell": {"a": 12.862, "b": 8.89, "c": 5.473, "beta": 106.01}, "sites": [["Ca", "4e", 0, 0.1966, 0.25], ["Al", "8f", 0.1212, 0.44, 0.7489], ["Al", "8f", 0.1629, 0.0857, 0.8045], ["O", "4e", 0, 0.4697, 0.25], ["O", "8f", 0.1155, 0.0537, 0.071], ["O", "8f", 0.1185, 0.2547, 0.6515], ["O", "8f", 0.1933, 0.4446, 0.0826]], "relaxed_in": "LAK", "starting_structure": "a measured one from the Crystallography Open Database", "before_relaxation": {"space_group": "C2/c", "cell": {"a": 12.886, "b": 8.883, "c": 5.442, "beta": 106.9}, "sites": [["Ca", "4e", 0, 0.1894, 0.25], ["Al", "8f", 0.1212, 0.4414, 0.7419], ["Al", "8f", 0.163, 0.0854, 0.8076], ["O", "4e", 0, 0.4714, 0.25], ["O", "8f", 0.1155, 0.0514, 0.0653], ["O", "8f", 0.1183, 0.2535, 0.6483], ["O", "8f", 0.1952, 0.443, 0.0829]]}}, "measured": ["Measured at 295 K: a = 12.886 Å, b = 8.883 Å, c = 5.442 Å and β = 106.90° (Personal communication to COD, 2012; COD 3500014). The relaxed volume is 0.9% larger. In the measured cell, the relaxed fractional coordinates put every atom within 0.07 Å of its measured place."], "notes_on_the_results": {"notes": ["Relaxed CaAl₄O₇: space group C2/c, 24 atoms in the primitive cell, 12.53 Å³ per atom, 2.87 g/cm³", "Neighbours: Ca has 7 O (4 at 2.36, 1 at 2.43 and 2 at 2.97 Å). Al1 and Al2 have 4 O at 1.73 to 1.81 Å [AlO₄ tetrahedron, angles 101 to 120°]. O1 and O3 have 2 Al at 1.73 to 1.75 Å (126 to 134° apart) and 1 Ca at 2.36 to 2.43 Å. O2 has 2 Al at 1.75 and 1.76 Å (126° apart) and 2 Ca at 2.36 and 2.97 Å. O4 has 3 Al (1 at 1.79, 1 at 1.80 and 1 at 1.81 Å). The shortest Al–Al distance is 2.94 Å and Ca–Al 3.23 Å.", "Formation energy: −3.326 eV per atom, from fcc Ca (space group Fm-3m), fcc Al (space group Fm-3m) and O₂ molecules.", "Magnetism: no moments survive from a start with parallel spins.", "Band gap (LAK): 4.70 eV, direct, at Γ."]}, "run_times": {"this_calculation": ["VASP, LAK single point (24 atoms, 24 k-points, spin-polarised, light settings): 6.8 min on 4 vCPUs (Intel Xeon).", "VASP, LAK single point (24 atoms, 75 k-points): 3.3 min on 16 vCPUs (AMD EPYC).", "The learned potential PET-OMat, finite-difference Hessian to precondition DFT's relaxation (24 atoms): 13 s on 4 vCPUs (AMD EPYC).", "VASP, LAK relaxation (24 atoms, 24 k-points, 4 steps): 6.9 min on 16 vCPUs (AMD EPYC).", "VASP, LAK single point with band energies (24 atoms, 36 k-points, bands at 83 k-points): 10 min on 16 vCPUs (AMD EPYC).", "Together these used 5.9 vCPU-hours."]}}